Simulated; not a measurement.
{"molecule": "NbI5", "what": "How niobium pentaiodide ionises, takes up an electron and breaks into ions, in the gas", "formula": "I5Nb", "about": "Each species is calculated as one molecule in vacuum, in its lowest form found. Molecules are chosen to fill series, and some have never been made.", "series": ["The ions of MI5, in the gas", "The ions of NbX5, in the gas", "The ions of NbIₙ, in the gas", "Ions by the loss of I from MI5, in the gas", "Ions by the loss of X from NbX5, in the gas", "Ions by the loss of I from NbIₙ, in the gas"], "method": {"program": "PySCF 2.15.1, with density fitting. Our own code converges most of its orbitals, by direct minimisation, moves the atoms, and does some of its sums in a faster order.", "structures": "Relaxed in ωB97X-D3(BJ) and def2-TZVP (def2-SVP on C and H past 12 atoms), with core potentials beyond Kr, and with diffuse s and p functions for an anion. Differences of its forces gave the harmonic vibrations. Hirshfeld's charges and spins rest on spherical, spin-restricted Hartree–Fock atoms in their ground configurations, with fractional fillings.", "search": "A neutral's shapes, conformers and spins were searched with the learned potential OrbMol-v2, and then with DFT. Each ion was relaxed in its likely spins, first in def2-SVP, from the neutral's structure, from forms that the potential proposed and, with up to 8 atoms, from stretched and bent ones. It's the lowest form that any start reached, even if its bonds changed. Other isomers weren't searched for, and may lie lower.", "energies": "Differences of single points on those structures, with all electrons and scalar relativity (X2C), in x2c-TZVPPall with diffuse s, p and d functions (on H, x2c-TZVPall with a diffuse s). Each electronic state is the lowest found in ωB97X-D3(BJ), and the other methods start from it. Open shells are unrestricted, and so is a singlet where that was found to lower it. The main method is ωB97M-V, whose VV10 term is added after convergence, and B2GP-PLYP is a double hybrid. Each species has the spin that is lowest in ωB97M-V, unless all three other functionals put another lower. PBE0, and r²SCAN more so, tend to spread a hole or an extra electron too widely, which makes such ions too stable. An anion counts only if it holds its electron, in ωB97M-V and at its own structure, since the energy of one that doesn't depends on the basis.", "CCSD(T)": "On BHandHLYP's determinant of the same state, in x2c-QZVPPall with diffuse s to f functions (on H, x2c-TZVPPall with diffuse s and p). The empty orbitals are cut to the natural ones with fillings over about 10⁻⁴, and MP2 adds the rest. The valence is correlated, with the outer core of groups 1 to 12 and the filled d shell of groups 13 and 14. It isn't extrapolated to a complete basis.", "shared_terms": "Every method's value includes the same spin–orbit shift, from two-component X2C with Boettger's screening, in a split-valence basis, with 30% exact and 70% non-collinear Slater exchange, whose spin part is scaled where a transition metal's spin would otherwise change. In tests that scaling itself lowered a state by up to 0.14 eV (2% of an ionisation energy), and which states had it isn't recorded. The shift can also miss much of a degenerate level's lowering, which matters most in small radicals of heavy metals. Adiabatic values and thresholds are for 0 K, with the same unscaled zero-point energies. Vertical ones have none. An affinity is positive where the anion lies below the neutral.", "neutrals_whose_search_was_refined_in_PBE0-D3(BJ)_in_dft": ["NbI5", "NbI4"]}, "checks_against_measurements": ["On 24 measured vertical ionisation energies of transition metals' compounds (d⁰ and d¹⁰ halides and oxides, metallocenes and two carbonyls), ωB97M-V is off by a mean of 0.22 eV (2.3%), which passes the limit of 5% that was set beforehand, as do its trends. It had no case like this one, so this counts as unchecked.", "On 23 measured adiabatic ionisation energies of transition metals' compounds (small oxides, carbonyls, Cp compounds and three monofluorides), ωB97M-V is off by a mean of 0.22 eV (2.9%), which passes the limit of 5% that was set beforehand, as do its trends. It had no case like this one, so this counts as unchecked.", "On 36 measured adiabatic electron affinities of transition metals' compounds (mostly oxides and carbonyls, with only two halides), ωB97M-V is off by a mean of 0.20 eV (9.8%), which passes the limit of 12% that was set beforehand, as do its trends. It had no case like this one, so this counts as unchecked.", "On 14 measured vertical detachment energies (two thirds of them of metal halides' closed-shell anions), ωB97M-V is off by a mean of 0.13 eV (2.7%), but that is too few to judge. It gave no value for 1 more. Its mean signed error is -2.0%, and its largest is 0.22 eV. Its differences between related molecules are 17% off, and 5 of the 5 that are clearly not zero have the right sign. The other methods' mean errors are PBE0-D3(BJ) 11.1% on 14, r²SCAN-D4 15.0% on 14, B2GP-PLYP-D3(BJ) 5.4% on 14, CCSD(T) 1.2% on 14.", "On 16 measured thresholds of dissociative ionisation (of halomethanes, three hydrides and three carbonyls), ωB97M-V is off by a mean of 0.25 eV (2.1%), which passes the limit of 3% that was set beforehand, as do its trends. It had no case like this one, so this counts as unchecked.", "Vertical affinities and the other thresholds have no check of their own."], "check_of_the_search": "120 of these molecules, of up to 25 atoms, were drawn at random and calculated again from other starts, with twice the search. Of 63 main-group ones, 59 kept their ionisation energies and adiabatic affinity within 0.05 eV (about 0.5% of an ionisation energy), and in 1 a value changed by over 0.2 eV or only one search found the ion. Of 57 with a transition metal, 54 kept their ionisation energies and adiabatic affinity within 0.05 eV (about 0.5% of an ionisation energy), and in none a value changed by over 0.2 eV or only one search found the ion.", "check_in_a_second_code": "Psi4 1.11 repeated ωB97M-V's single points for 56 small molecules drawn at random, from its own first guess and with no search for the electronic state. Of 99 adiabatic ionisation energies and affinities, 88 agree within 0.02 eV (about 0.2% of an ionisation energy, or 1% of an affinity), and 9 differ by over 0.1 eV. In 8 of those Psi4's total energies are the higher, as they would be if it stopped in a higher state. The median difference is 0.3 meV. ", "doubts": ["ωB97X-D3(BJ)'s bonds from iodine to heavy atoms are often 1 to 2% shorter than PBE0-D3(BJ)'s, and probably too short and stiff. We estimate that this lowers every method's vertical affinity and detachment energy by about 0.05 eV for each iodine, and by up to 0.3 eV (10 to 17%) in SnI4.", "Some of these results are doubtful; see the notes after them."], "ionisation": {"vertical_ionisation_energy": {"eV": {"ωB97M-V": 8.7, "PBE0-D3(BJ)": 8.36, "r²SCAN-D4": 8.19, "B2GP-PLYP-D3(BJ)": 8.46, "CCSD(T)": 8.51}, "agreement": "They agree on its sign, and span 0.51 eV (6% of ωB97M-V's).", "of_which_eV": {"spin–orbit": -0.3}}, "adiabatic_ionisation_energy": {"the_ion_is": "rearranged", "eV": {"ωB97M-V": 8.16, "PBE0-D3(BJ)": 8.02, "r²SCAN-D4": 8.01, "B2GP-PLYP-D3(BJ)": 7.99, "CCSD(T)": 8.08}, "agreement": "They agree on its sign, and span 0.17 eV (2% of ωB97M-V's).", "of_which_eV": {"zero-point": 0.01, "spin–orbit": -0.04}}, "the_ion's_relaxation_from_the_neutral's_structure_in_ωB97M-V_eV": -0.81, "the_orbital_that_is_emptied_in_ωB97M-V": {"percent_on": {"I 5p": 100}, "rms_radius_Å": 2.6, "without_that_electron_it_is_a": "doublet"}, "notes": ["NbI5⁺ has 1 new I–I contact at a bonding distance (3.00 Å).", "A spectrum is unlikely to show the adiabatic value, since that form is so unlike the neutral, and a barrier may lie between them."]}, "attachment": {"vertical_electron_affinity": {"eV": {"ωB97M-V": 3.56, "PBE0-D3(BJ)": 3.19, "r²SCAN-D4": 2.97, "B2GP-PLYP-D3(BJ)": 2.89, "CCSD(T)": 3.15}, "agreement": "They agree on its sign, and span 0.67 eV (19% of ωB97M-V's).", "of_which_eV": {"spin–orbit": 0.02}}, "adiabatic_electron_affinity": {"eV": {"ωB97M-V": 3.86, "PBE0-D3(BJ)": 3.48, "r²SCAN-D4": 3.32, "B2GP-PLYP-D3(BJ)": 3.17, "CCSD(T)": 3.51}, "agreement": "They agree on its sign, and span 0.69 eV (18% of ωB97M-V's).", "of_which_eV": {"zero-point": 0.01, "spin–orbit": 0.01}}, "anion's_vertical_detachment_energy": {"eV": {"ωB97M-V": 3.8, "PBE0-D3(BJ)": 3.4, "r²SCAN-D4": 3.16, "B2GP-PLYP-D3(BJ)": 3.06, "CCSD(T)": 3.35}, "agreement": "They agree on its sign, and span 0.74 eV (19% of ωB97M-V's).", "of_which_eV": {"spin–orbit": 0.0}}, "the_ion's_relaxation_from_the_neutral's_structure_in_ωB97M-V_eV": -0.3, "the_extra_electron's_orbital_in_the_relaxed_anion_in_ωB97M-V": {"percent_on": {"Nb 4d": 68, "I 5p": 28}, "rms_radius_Å": 1.9, "without_that_electron_it_is_a": "singlet"}}, "breaking": {"a_threshold_is": "The least energy that an electron has to bring, for two parts at rest in their lowest forms. An ion can appear later than that, since no barrier or rate of breaking is calculated, and attachment happens only at the molecule's resonances, which aren't calculated either. A negative threshold means that the step gives out energy. To break a bond into neutrals or an ion pair, an electron usually has to excite the molecule first, which can take several eV more than the energy given. Only the breaks that are listed were calculated, and another, such as one within a ligand or the loss of H2 or HX, may need less.", "breaks": [{"parts": [{"species": "NbI4", "name": "niobium tetraiodide", "spins": {"NbI4": "doublet", "NbI4⁺": "singlet", "NbI4⁻": "triplet"}, "in_ωB97M-V_eV": {"adiabatic ionisation energy": 7.41, "adiabatic electron affinity": 3.21}}, {"species": "I", "name": "iodine atom", "spins": {"I": "doublet", "I⁺": "triplet", "I⁻": "singlet"}, "in_ωB97M-V_eV": {"adiabatic ionisation energy": 10.32, "adiabatic electron affinity": 2.92}}], "thresholds": [{"bond dissociation energy at 0 K": "NbI5 → NbI4 + I", "eV": {"ωB97M-V": 1.03, "PBE0-D3(BJ)": 1.43, "r²SCAN-D4": 1.46, "B2GP-PLYP-D3(BJ)": 1.75, "CCSD(T)": 1.29}, "agreement": "They agree on its sign, and span 0.72 eV (70% of ωB97M-V's).", "of_which_eV": {"zero-point": -0.02, "spin–orbit": -0.24}}, {"dissociative ionisation": "e⁻ + NbI5 → NbI4⁺ + I + 2 e⁻", "eV": {"ωB97M-V": 8.44, "PBE0-D3(BJ)": 8.57, "r²SCAN-D4": 8.45, "B2GP-PLYP-D3(BJ)": 8.5, "CCSD(T)": 8.33}, "agreement": "They agree on its sign, and span 0.24 eV (3% of ωB97M-V's).", "of_which_eV": {"zero-point": 0.0, "spin–orbit": -0.28}, "dissociation_energy_of_NbI5⁺_into_these_in_ωB97M-V_eV": 0.28}, {"dissociative ionisation": "e⁻ + NbI5 → NbI4 + I⁺ + 2 e⁻", "eV": {"ωB97M-V": 11.36, "PBE0-D3(BJ)": 11.79, "r²SCAN-D4": 11.84, "B2GP-PLYP-D3(BJ)": 12.01, "CCSD(T)": 11.54}, "agreement": "They agree on its sign, and span 0.65 eV (6% of ωB97M-V's).", "of_which_eV": {"zero-point": -0.02, "spin–orbit": -0.45}, "dissociation_energy_of_NbI5⁺_into_these_in_ωB97M-V_eV": 3.2}, {"dissociative attachment": "e⁻ + NbI5 → NbI4⁻ + I", "eV": {"ωB97M-V": -2.17, "PBE0-D3(BJ)": -1.53, "r²SCAN-D4": -1.41, "B2GP-PLYP-D3(BJ)": -0.98, "CCSD(T)": -1.66}, "agreement": "They agree on its sign, and span 1.19 eV (55% of ωB97M-V's).", "of_which_eV": {"zero-point": -0.03, "spin–orbit": -0.2}, "dissociation_energy_of_NbI5⁻_into_these_in_ωB97M-V_eV": 1.69}, {"dissociative attachment": "e⁻ + NbI5 → NbI4 + I⁻", "eV": {"ωB97M-V": -1.89, "PBE0-D3(BJ)": -1.54, "r²SCAN-D4": -1.55, "B2GP-PLYP-D3(BJ)": -1.17, "CCSD(T)": -1.65}, "agreement": "They agree on its sign, and span 0.72 eV (38% of ωB97M-V's).", "of_which_eV": {"zero-point": -0.02, "spin–orbit": 0.07}, "dissociation_energy_of_NbI5⁻_into_these_in_ωB97M-V_eV": 1.97}, {"ion pair": "e⁻ + NbI5 → NbI4⁺ + I⁻ + e⁻", "eV": {"ωB97M-V": 5.52, "PBE0-D3(BJ)": 5.6, "r²SCAN-D4": 5.45, "B2GP-PLYP-D3(BJ)": 5.58, "CCSD(T)": 5.39}, "agreement": "They agree on its sign, and span 0.21 eV (4% of ωB97M-V's).", "of_which_eV": {"zero-point": 0.0, "spin–orbit": 0.03}}]}], "notes": ["In ωB97M-V the lowest dissociative ionisation here is e⁻ + NbI5 → NbI4⁺ + I + 2 e⁻, at 8.44 eV. It's the lowest in the other methods too.", "In ωB97M-V the lowest dissociative attachment here is e⁻ + NbI5 → NbI4⁻ + I, at -2.17 eV. Another is lower in r²SCAN-D4 and B2GP-PLYP-D3(BJ)."]}, "structures": [{"species": "NbI5", "spin": "singlet", "in_ωB97X-D3(BJ)": {"parts": [{"part": "Nb", "count": 1, "Hirshfeld_charge_e": 0.46}, {"part": "I", "count": 3, "distances_Å": {"Nb–I": 2.599}, "Hirshfeld_charge_e": -0.07}, {"part": "I", "count": 2, "distances_Å": {"Nb–I": 2.641}, "Hirshfeld_charge_e": -0.12}], "angles_degrees": {"I–Nb–I": [90, 120, 180]}, "zero_point_energy_eV": 0.098, "harmonic_wavenumbers_cm⁻¹": "13 14 71 72 86 87 91 142 188 264 275 275", "atoms_Å": "Nb 0.000 0.000 0.000; I 0.370 1.719 -1.914; I 2.576 -0.581 -0.025; I -2.576 0.581 0.019; I -0.565 -2.473 -0.560; I 0.194 0.753 2.478"}}, {"species": "NbI5⁺", "spin": "doublet", "⟨S²⟩_in_ωB97M-V": 0.76, "starts_relaxed": {"by the learned potential": 17, "by DFT": 7}, "in_ωB97X-D3(BJ)": {"parts": [{"part": "Nb", "count": 1, "Hirshfeld_charge_e": 0.45, "Hirshfeld_spin": 0.03}, {"part": "I", "count": 2, "distances_Å": {"Nb–I": 2.525}, "Hirshfeld_charge_e": 0.1, "Hirshfeld_spin": 0.01}, {"part": "I", "count": 1, "distances_Å": {"Nb–I": 2.728}, "Hirshfeld_charge_e": 0.12, "Hirshfeld_spin": 0.44}, {"part": "I", "count": 1, "distances_Å": {"Nb–I": 2.564}, "Hirshfeld_charge_e": 0.05, "Hirshfeld_spin": 0.0}, {"part": "I", "count": 1, "distances_Å": {"Nb–I": 2.709}, "Hirshfeld_charge_e": 0.16, "Hirshfeld_spin": 0.52}], "angles_degrees": {"I–Nb–I": [67, 84, 94, 96, 101, 102, 109, 122, 127, 151]}, "zero_point_energy_eV": 0.107, "harmonic_wavenumbers_cm⁻¹": "9 51 65 74 75 78 138 143 193 278 309 318", "atoms_Å": "Nb 0.000 0.000 0.000; I 0.577 1.831 -1.640; I 2.403 -1.264 -0.265; I -2.561 -0.017 -0.137; I -0.247 -2.647 -0.521; I 0.397 0.852 2.336"}}, {"species": "NbI5⁻", "spin": "doublet", "⟨S²⟩_in_ωB97M-V": 0.76, "starts_relaxed": {"by the learned potential": 17, "by DFT": 7}, "in_ωB97X-D3(BJ)": {"parts": [{"part": "Nb", "count": 1, "Hirshfeld_charge_e": 0.36, "Hirshfeld_spin": 0.83}, {"part": "I", "count": 1, "distances_Å": {"Nb–I": 2.64}, "Hirshfeld_charge_e": -0.21, "Hirshfeld_spin": -0.01}, {"part": "I", "count": 2, "distances_Å": {"Nb–I": 2.717}, "Hirshfeld_charge_e": -0.33, "Hirshfeld_spin": 0.06}, {"part": "I", "count": 2, "distances_Å": {"Nb–I": 2.649}, "Hirshfeld_charge_e": -0.25, "Hirshfeld_spin": 0.04}], "angles_degrees": {"I–Nb–I": [89, 91, 118, 121, 177]}, "zero_point_energy_eV": 0.09, "harmonic_wavenumbers_cm⁻¹": "19 25 64 67 72 73 80 133 168 234 257 263", "atoms_Å": "Nb 0.000 0.000 0.000; I 0.361 1.741 -1.951; I 2.643 -0.633 0.003; I -2.659 0.552 0.087; I -0.570 -2.532 -0.530; I 0.202 0.724 2.540"}}], "notes_on_the_results": {"doubts": ["ωB97M-V is 0.51 eV from CCSD(T) for e⁻ + NbI5 → NbI4⁻ + I (and over 0.35 eV for the adiabatic electron affinity, the vertical electron affinity and the anion's vertical detachment energy), so the main value is unsure.", "CCSD(T) is unsure, since its triples move it by 0.89 eV for e⁻ + NbI5 → NbI4⁻ + I.", "The spin–orbit shift, which is only rough for a transition metal's ions, is 0.45 eV for e⁻ + NbI5 → NbI4 + I⁺ + 2 e⁻ (and over 0.3 eV for the vertical ionisation energy).", "In r²SCAN-D4 and CCSD(T) the adiabatic affinity is above the vertical detachment energy, by up to 0.14 eV in electronic energy, which a method's own lowest structures and states couldn't give. These are single points on ωB97X-D3(BJ)'s, so at least one of the two values is poor there."]}, "run_times": ["ωB97X-D3(BJ) relaxations of a neutral species, with its vibrations, and its single points in four functionals and with spin–orbit coupling, and its ions at that structure, its Hartree–Fock orbitals and its dipole in small fields, in PySCF (6 atoms): 1,794 s on 16 vCPUs (AMD EPYC).", "CCSD(T) in a quadruple-zeta basis, in PySCF, 6 runs (6 atoms): 678 to 8,258 s each on 32 vCPUs (AMD EPYC, Intel Xeon).", "search over the ions' shapes, conformers and spins, with the learned potential OrbMol-v2, 2 runs (5 to 6 atoms): 22 s each on 4 vCPUs (AMD EPYC).", "ωB97X-D3(BJ) relaxations of a cation, with its vibrations, and its single points in four functionals and with spin–orbit coupling, in PySCF (6 atoms): 2,421 s on 16 vCPUs (AMD EPYC).", "ωB97X-D3(BJ) relaxations of an anion, with its vibrations, and its single points in four functionals and with spin–orbit coupling, in PySCF (6 atoms): 3,081 s on 16 vCPUs (AMD EPYC).", "ωB97X-D3(BJ) relaxations of a neutral species, with its vibrations, and its single points in four functionals and with spin–orbit coupling, and its ions at that structure, its Hartree–Fock orbitals and its dipole in small fields, in PySCF (5 atoms): 1,774 s on 8 vCPUs (Intel Xeon).", "CCSD(T) in a quadruple-zeta basis, in PySCF, 6 runs (5 atoms): 356 to 3,016 s each on 16 vCPUs (AMD EPYC, Intel Xeon).", "ωB97X-D3(BJ) relaxations of a cation, with its vibrations, and its single points in four functionals and with spin–orbit coupling, in PySCF (5 atoms): 1,271 s on 8 vCPUs (Intel Xeon).", "ωB97X-D3(BJ) relaxations of an anion, with its vibrations, and its single points in four functionals and with spin–orbit coupling, in PySCF (5 atoms): 3,081 s on 8 vCPUs (AMD EPYC).", "ωB97X-D3(BJ) relaxations of a neutral species, with its vibrations, and its single points in four functionals and with spin–orbit coupling, and its ions at that structure, its Hartree–Fock orbitals and its dipole in small fields, in PySCF (1 atoms): 43 s on 4 vCPUs (AMD EPYC).", "CCSD(T) in a quadruple-zeta basis, in PySCF, 3 runs (1 atoms): 11 to 45 s each on 4 vCPUs (AMD EPYC).", "ωB97X-D3(BJ) relaxations of a cation, with its vibrations, and its single points in four functionals and with spin–orbit coupling, in PySCF (1 atoms): 61 s on 4 vCPUs (AMD EPYC).", "ωB97X-D3(BJ) relaxations of an anion, with its vibrations, and its single points in four functionals and with spin–orbit coupling, in PySCF (1 atoms): 39 s on 4 vCPUs (AMD EPYC)."]}